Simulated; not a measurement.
{"step": "Mo((CH3)3CN)* → Mo(CH3C(CH2)(CH3)N)* + H*", "face": "β-Mo₂N(001)", "about": "Part of a network of reactions for the thermal atomic layer deposition of Mo2N on itself. The slab was cut from the crystal at rev-vdW-DF2's lattice (a = 4.244, c = 7.987 Å), and is 10.3 Å thick, with its lowest 67% of atoms held and Mo and N outermost. In rev-vdW-DF2 it had the lowest surface energy of 12 endings with the film's own formula, of 8 low-index faces that aren't polar, each in its smallest cell. In rev-vdW-DF2's tests of this slab with Cl, CO and an adatom, a finer k-mesh than the energies' moved an energy of adsorption by up to 0.03 eV (1.3%), a wider cell (where the site was the same) by 0.01 eV (0.4%), and more held layers by 0.01 eV (0.6%), where the percentages are of those energies' mean size. In rev-vdW-DF2 3.5% of the bulk crystal's phonon modes are imaginary, down to 125i cm⁻¹, so it may distort, though this slab didn't. By that functional's static energies this ending would take up more N wherever the film is stable, so a lone fragment here binds to a face that would probably be partly covered. Vibrations are taken on a rigid slab, so by the reduced mass the stretch of a bond to one of its N, other than H's, can be a quarter or more too low. The film is taken to be this form of the crystal, though it may grow in another, or be amorphous.", "method": "Plane-wave PAW DFT in our DFT code. rev-vdW-DF2 made the structures and vibrations, from starts that learned potentials proposed, and r²SCAN+rVV10, optB88-vdW and RPBE are single points on those structures. optB88-vdW is close kin to rev-vdW-DF2, so their agreement shows little, and RPBE has no dispersion, so it binds large fragments too weakly. A star marks what is adsorbed. Each fragment is alone in its cell on a clean face, where a film that grows is crowded and rough. Energies are electronic, with no zero-point energy unless they say so. The slab is Mo72N36, with its lowest 72 atoms held, in a cell of 1.08 nm² by 27.5 Å, with a dipole correction. Its k-mesh is 2×2 shifted for structures and 3×3 shifted for energies, which are extrapolated from a Gaussian smearing of 0.2 eV. Each energy had a search for lower electronic states. rev-vdW-DF2's also tested for a magnet, and the other methods have spin only where it found one. Wavenumbers are with the slab held still, so by the reduced mass the stretch of a bond to one of its atoms is too low, by up to about half where that atom is much the lighter. Reactants and products are each at their lowest found, and apart, from runs that aren't among those timed here. Atoms count as bonded within 1.22 times the sum of their covalent radii plus 0.1 Å, and hollows of different stacking aren't told apart.", "search": "The learned potential PET-MAD began 18 scans and 40 guesses with the bonds half made, and refined the lowest, which it also tried at 24 other places. Another learned potential climbed from 32 copies of the lowest tops. DFT tried 3 of the lowest paths, and a lower one may exist. Moves between sites and conformers are taken to be faster than the step. One calculator jumped between all these structures, which is the likely cause of any warning on its trajectory's energy.", "known_errors": ["Against 15 barriers of small molecules on Ru, Rh, Ir and NiAl, derived from measurements (three are those of functionals that match molecular beams, one of them RPBE), the mean absolute error was 0.41 eV (46% of the mean size) in rev-vdW-DF2, 0.50 (55%) in r²SCAN+rVV10, 0.35 (39%) in optB88-vdW and 0.16 (18%) in RPBE. On average rev-vdW-DF2 put the 7 from the gas 0.56 eV (77%) too low, the 5 splittings on the surface 0.29 eV (31%) too low and the 3 recombinations 0.28 eV (22%) too high. In rev-vdW-DF2, 29 differences between them of over 0.2 eV (0.87 on average) were 58% off, and 86% had the right sign. So rev-vdW-DF2 missed our pass mark (0.2 eV and 25%, with differences under 50% off and 85% right in sign). RPBE met it. Trends between faces are barely tested. No measured case had a halogen, a precursor or a large ligand, or was on Mo or a silicide.", "In all 26 whole reactions that were checked against tabulated enthalpies (of metal halides, carbonyls and RuO₄), all four methods put the way from the gaseous precursor to the film too far uphill, by a mean 1.6 to 1.9 eV a molecule (47% to 57% of the mean size). Their spread doesn't show this error, and how it's shared among the steps is unknown.", "A random 162 steps were searched again on PET-MAD alone, about three times as hard and from another seed. In rev-vdW-DF2 its top was over 0.1 eV lower (about 14% of a typical barrier) in 24, and that much higher in 11. Only 10 of the lower ones were converged saddles that lead to the products, and those were at most 0.5 eV lower.", "As a test of the program alone, VASP made r²SCAN+rVV10 single points on the same structures for 1099 steps of smaller fragments without spin. Its barriers differed from our DFT code's by a mean 0.004 eV (0.6% of their mean size), and by at most 0.03."], "outcome": "The top is a saddle that was converged on DFT's forces, with a negative curvature along its mode. DFT relaxations from its two sides gave the structures before and after it. Those could stop at 0.05 eV/Å, so either may be a shelf and no true minimum.", "top_above_the_reactants_eV": {"rev-vdW-DF2": 0.85, "r²SCAN+rVV10": 0.92, "optB88-vdW": 0.91, "RPBE": 1.07, "range": "0.22 eV, 23% of their mean size (0.07 eV without RPBE)"}, "reaction_energy_eV": {"rev-vdW-DF2": 0.04, "r²SCAN+rVV10": 0.05, "optB88-vdW": 0.1, "RPBE": 0.31, "range": "0.27 eV, 216% of their mean size (0.06 eV without RPBE)", "signs": "agree"}, "rates": {"about": "By transition-state theory, at kT/h over the highest in free energy of the top and the two sides, with no tunnelling, diffusion or count of equivalent paths. Where two fragments meet, a constant is per site, and is to be multiplied by both coverages. The adsorbate's atoms vibrate harmonically on a rigid slab, with imaginary modes and those under 50 cm⁻¹ raised to that, which understates the entropy of what is loosely bound.", "°C": [200, 300, 400], "forward": {"rev-vdW-DF2_zero_point_change_to_the_top_eV": -0.16, "rev-vdW-DF2_prefactor_over_the_top_at_300_°C_per_s": "1.2e+12", "log10_rate_constant_per_s": {"rev-vdW-DF2": [4.7, 6.0, 7.0], "r²SCAN+rVV10": [3.9, 5.4, 6.4], "optB88-vdW": [4.1, 5.5, 6.5], "RPBE": [2.4, 4.1, 5.3], "range": [2.3, 1.9, 1.7], "range_without_RPBE": [0.8, 0.6, 0.6]}}, "backward": {"rev-vdW-DF2_zero_point_change_to_the_top_eV": 0.04, "rev-vdW-DF2_prefactor_over_the_top_at_300_°C_per_s": "7.9e+12", "log10_rate_constant_per_s": {"rev-vdW-DF2": [3.9, 5.5, 6.6], "r²SCAN+rVV10": [3.2, 4.9, 6.1], "optB88-vdW": [3.9, 5.5, 6.6], "RPBE": [4.4, 5.9, 7.0], "range": [1.2, 1.0, 0.9], "range_without_RPBE": [0.7, 0.6, 0.5]}}}, "in_rev-vdW-DF2": {"apart": {"Mo((CH3)3CN)*": "Mo to 4 Mo; N to 1 Mo", "Mo(CH3C(CH2)(CH3)N)*": "Mo to 4 Mo; C to 1 Mo; N to 1 Mo", "H*": "H to 4 Mo"}, "along_the_path": {"before": {"eV_against_the_top_on_the_structures_mesh": -0.85, "parting_C11–H12_Å": 1.11, "bonded": "Mo to 4 Mo; N to 1 Mo"}, "top": {"eV_against_the_top_on_the_structures_mesh": 0.0, "parting_C11–H12_Å": 1.6, "bonded": "Mo to 4 Mo; C to 1 Mo; H to 1 Mo; N to 1 Mo"}, "after": {"eV_against_the_top_on_the_structures_mesh": -0.74, "parting_C11–H12_Å": 2.84, "bonded": "Mo to 4 Mo; C to 1 Mo; H to 4 Mo; N to 1 Mo"}}, "at_the_top": {"bonds_to_the_slab_Å": {"Mo1–Mo(s)": [2.6, 2.61, 2.67, 2.76], "C11–Mo(s)": [2.38], "H12–Mo(s)": [1.79], "N15–Mo(s)": [2.04]}, "own_bonds_Å": {"C2–C6": 1.54, "C6–C7": 1.54, "C6–C11": 1.55, "Mo1–N15": 1.9, "C6–N15": 1.47}, "bader_charge_e": -0.66, "bader_charges_e": {"Mo1": 0.43, "C2": 0.02, "C6": 0.36, "C7": 0.02, "C11": -0.23, "N15": -1.08}, "work_function_eV": {"clean": 4.15, "with_it": 3.71}, "d_band_centre_of_the_bonded_atoms_when_clean_eV": -0.31, "largest_move_of_a_slab_atom_Å": 0.19, "wavenumbers_cm-1": "1031i 68 111 114 136 161 170 222 232 236 276 308 390 429 488 521 538 583 735 810 884 897 965 967 1023 1040 1128 1157 1190 1321 1347 1378 1409 1415 1437 1441 1658 2861 2923 2924 2969 2987 2992 3008 3019", "structure_Å": "Mo1 0.00 0.00 1.42; C2 -2.29 -0.87 3.98; H3 -3.01 -1.20 4.74; H4 -1.27 -0.96 4.40; H5 -2.49 0.18 3.74; C6 -2.40 -1.73 2.70; C7 -2.04 -3.18 3.04; H8 -2.70 -3.57 3.83; H9 -0.99 -3.26 3.37; H10 -2.17 -3.83 2.15; C11 -3.84 -1.63 2.15; H12 -3.66 -2.73 1.00; H13 -4.17 -0.58 2.20; H14 -4.53 -2.23 2.76; N15 -1.41 -1.22 1.73; Mo(s) 1.56 1.55 -0.25; Mo(s) -1.45 -1.44 -0.30; Mo(s) -1.34 1.51 -0.22; Mo(s) 1.48 -1.39 -0.22; Mo(s) -4.36 -1.58 -0.18"}}, "doubts": ["Some of these results are doubtful; see the notes after them."], "notes_on_the_results": {"doubts": ["Mo((CH3)3CN)* had the program's warning on its electronic state: density in vacuum."]}, "run_times": ["a search for a fragment's poses with the learned potential PET-MAD (123 atoms): 1,123 s on 16 vCPUs (AMD EPYC).", "a search for a step's saddles with the learned potential PET-MAD (123 atoms): 903 s on 16 vCPUs (AMD EPYC).", "rev-vdW-DF2 search for a saddle and its ends in our DFT code, with the learned potential PET-MAD choosing the steps (123 atoms): 1,384 s on 16 vCPUs (AMD EPYC).", "rev-vdW-DF2 relaxation of a slab in our DFT code (108 atoms): 56 s on 16 vCPUs (AMD EPYC).", "rev-vdW-DF2 single point on a slab in our DFT code, with a search for lower electronic states, 3 runs (108 to 123 atoms): 31 to 1,487 s each on 16 vCPUs (AMD EPYC, Intel Xeon).", "r²SCAN+rVV10 single point on a slab in our DFT code, with a search for lower electronic states, 2 runs (108 to 123 atoms): 214 to 227 s each on 16 vCPUs (AMD EPYC).", "optB88-vdW single point on a slab in our DFT code, with a search for lower electronic states, 2 runs (108 to 123 atoms): 95 to 163 s each on 16 vCPUs (AMD EPYC, Intel Xeon).", "RPBE single point on a slab in our DFT code, with a search for lower electronic states, 2 runs (108 to 123 atoms): 74 to 122 s each on 16 vCPUs (AMD EPYC, Intel Xeon).", "searches for saddles and their ends with a learned potential, and not DFT (123 atoms): 17 s on one shared H100.", "rev-vdW-DF2 force constants of an adsorbate by finite differences in our DFT code, 3 runs (123 atoms): 1,168 to 1,384 s each on 16 vCPUs (AMD EPYC, Intel Xeon)."]}